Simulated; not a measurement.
{"formula": "Rb8Sb2Se", "space_group": "Immm", "property": "electric field gradients and quadrupole couplings", "method": {"name": "r²SCAN+rVV10", "program": "dft", "known_error": "In our tests on 74 crystals, 83 quadrupole couplings of various elements lay typically 10% from the measured ones, and within 25% four times in five, though small ones can be far off."}, "notes": ["The gradients are for atoms at rest. Vzz is the tensor's principal value of largest size. A coupling is the size of eQVzz/h, for the isotope's tabulated quadrupole moment Q (Stone, IAEA, INDC(NDS)-0833, 2021). A site's number counts its element's sites in the structure's order.", "Spin–orbit coupling is left out, which can move the gradients at and beside Sb. In our tests it moved some heavy elements' by next to nothing, and Bi's in Bi₂Se₃ by over half.", "The remaining notes are on the crystal's structure and ground state.", "Without spin–orbit coupling, a narrow gap in r²SCAN+rVV10 of a compound of Sb, Te, Hg or Tl can be too wide as well as too narrow."], "values": {"sites": {"Rb1": {"Vzz_1e21_V_per_m2": -2.11, "asymmetry": 0.07, "isotope": "87Rb", "quadrupole_coupling_size_MHz": 6.8, "highest_NQR_line_MHz": 3.4}, "Rb2": {"Vzz_1e21_V_per_m2": 4.05, "asymmetry": 0.4, "isotope": "87Rb", "quadrupole_coupling_size_MHz": 13.1, "highest_NQR_line_MHz": 6.7}, "Rb3": {"Vzz_1e21_V_per_m2": 1.99, "asymmetry": 0.27, "isotope": "87Rb", "quadrupole_coupling_size_MHz": 6.42, "highest_NQR_line_MHz": 3.25}, "Sb": {"Vzz_1e21_V_per_m2": -5.72, "asymmetry": 0.39, "Vzz_axis": "along a", "isotope": "121Sb", "quadrupole_coupling_size_MHz": 75.1, "highest_NQR_line_MHz": 21.9}, "Se": {"Vzz_1e21_V_per_m2": 6.9, "asymmetry": 0.11}}}, "structure": {"cell": {"a": 6.119, "b": 8.286, "c": 18.521}, "sites": [["Rb", "4g", 0, 0.2593, 0], ["Rb", "4i", 0, 0, 0.195], ["Rb", "8l", 0, 0.2448, 0.3562], ["Sb", "4j", 0.5, 0, 0.3228], ["Se", "2b", 0, 0.5, 0.5]], "relaxed_in": "r²SCAN+rVV10", "starting_structure": "a calculated one from the Alexandria database"}, "ground_state": {"method": "r²SCAN+rVV10", "program": "dft", "energy_above_hull_meV_per_atom": 12, "magnetic_order": "none"}, "notes_on_the_results": {"notes": ["By Löwdin's projections, Sb's p orbital along the axis of Vzz holds 1.62 electrons, and the two across it 1.59 each on average. These counts move charge from anions to cations, so they compare only between sites with like neighbours, and to about 0.03 electron. In our tests an imbalance of under 0.2 electron followed the gradient poorly."]}, "run_times": {"this_property": ["r²SCAN+rVV10 single point with electric field gradients (11 atoms, 72 k-points): 32 s on 4 vCPUs (Intel Xeon).", "r²SCAN+rVV10 single point (11 atoms, 72 k-points): 48 s on 4 vCPUs (Intel Xeon).", "Together these used 5.3 vCPU-minutes."]}}